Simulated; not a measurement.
{"formula": "Ba2SrMgO", "space_group": "P4/mmm", "property": "Bader charges", "method": {"name": "r²SCAN+rVV10, with Bader's analysis of the density", "program": "our DFT code", "known_error": "In our tests on over 100 crystals, our DFT code's and VASP's mean charges of an element differed by 0.01 e in the median, and by about 0.3 e at most, in perchlorates, where our DFT code's match a calculation with all the electrons."}, "notes": ["A Bader charge is not an oxidation state: in a salt it's usually smaller, and in an alloy it also counts how the atoms share the space.", "Our own script averages the atoms' charges, and gives any maximum of the density on a bond between two like atoms of a non-metal or metalloid to those atoms.", "Electrons between the atoms, as in an electride, count as an atom's unless the density has a maximum there."], "caution": "The crystal's structure or ground state is in some doubt; see the notes after the results.", "values": {"mean_charges_e": {"Ba": 0.97, "Sr": 1.16, "Mg": -1.57, "O": -1.53}, "mean_basin_volumes_Å3": {"Ba": 33.3, "Sr": 24.7, "Mg": 54.6, "O": 18.0}}, "structure": {"cell": {"a": 5.659, "c": 5.117}, "sites": [["Ba", "2e", 0, 0.5, 0.5], ["Sr", "1a", 0, 0, 0], ["Mg", "1c", 0.5, 0.5, 0], ["O", "1b", 0, 0, 0.5]], "relaxed_in": "r²SCAN+rVV10", "starting_structure": "a calculated one from the Alexandria database"}, "ground_state": {"method": "r²SCAN+rVV10", "program": "our DFT code", "energy_above_hull_meV_per_atom": 86, "magnetic_order": "antiferromagnetic"}, "notes_on_the_results": {"notes": ["The remaining notes are on the crystal's structure and ground state.", "Only some starts reach its moments, and DFT often gives such a metal moments that the real one lacks, so this one's may not be real."]}, "run_times": {"this_property": ["Our DFT code, r²SCAN+rVV10 single point with Bader charges (10 atoms, 294 k-points, spin-polarised): 28 s on 16 vCPUs (Intel Xeon)."]}}